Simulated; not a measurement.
{"series": "Decomposition of AlH(L)2 in the gas", "what_changes": "the ligand L", "about": "These values are gathered from the members' own records, and the series may have further members that aren't given here. A pair of members is compared in the methods that have both. The methods disagree on it if two put it in opposite orders, each by more than any stated margin, and it's otherwise too close to tell if one is within that margin. Signs are counted likewise. A percentage is null where the mean size is within the margin. Agreement between methods doesn't show that they're right.", "quantities": [{"quantity": "log10 of the forward rate per second of the first step of decomposition, or of a ceiling on it, at 300 °C", "methods_and_checks": ["Single points in Gaussian bases in the DFT code, on PBE0-D3(BJ) structures, for the single steps that a search with the learned potential OrbMol-v2 found likeliest. Saddles have transition-state theory's rates, and bonds that break without one a ceiling, from rejoining at every collision. The rates are for 10 Pa of the vapour in 100 Pa of N2, and are forward ones alone, so less is lost where the products rejoin. Surfaces, chains and routes of several steps aren't counted, and can be far faster. Against 5 measured rates of silanes' and aluminium alkyls' eliminations at high pressure, the rates were off by a mean factor of 18.1 in ωB97M-V, 19.8 in PBE0-D3(BJ) and 86.0 in r²SCAN-D4. As free-energy barriers, in ωB97M-V, 8 differences between them of over 0.2 eV (0.68 on average) were 29% off, and 100% had the right sign. So ωB97M-V missed our pass mark (tenfold, with differences under 50% off and 85% right in sign). No transition metal's rate was checked, nor the slowing at low pressure."], "members": [{"member": "AlH(CH3)2", "note": "In ωB97M-V at 300 °C the fastest is AlH(CH3)2 → Al(CH2)(CH3) + H2, which has the rate of its saddle. Each channel is weighted by the share of the formula units that are in its reactant. Its own record has doubts.", "ωB97M-V": -14.0, "PBE0-D3(BJ)": -12.5, "r²SCAN-D4": -11.5, "ωB97M(2)": -13.9, "CCSD(T)": -13.2}, {"member": "AlH(N(CH3)2)2", "note": "In ωB97M-V at 300 °C the fastest is AlH(N(CH3)2)2 → AlH2(N(CH3)2) + CH3NCH2, which has the rate of its saddle. It's for single molecules, with no oligomer counted.", "ωB97M-V": -3.1, "PBE0-D3(BJ)": -2.5, "r²SCAN-D4": -1.6, "ωB97M(2)": -3.5, "CCSD(T)": -3.4}, {"member": "AlHBr2", "note": "In ωB97M-V at 300 °C the fastest is AlHBr2 → AlBr + HBr, which has the rate of its saddle. It's for single molecules, with no oligomer counted.", "ωB97M-V": -12.6, "PBE0-D3(BJ)": -10.9, "r²SCAN-D4": -10.9, "ωB97M(2)": -13.1, "CCSD(T)": -12.6}, {"member": "AlHCl2", "note": "In ωB97M-V at 300 °C the fastest is AlHCl2 → AlCl + HCl, which has the rate of its saddle. It's for single molecules, with no oligomer counted.", "ωB97M-V": -14.2, "PBE0-D3(BJ)": -12.7, "r²SCAN-D4": -12.8, "ωB97M(2)": -14.8, "CCSD(T)": -14.5}, {"member": "AlHF2", "note": "In ωB97M-V at 300 °C the fastest is AlHF2 → AlF + HF, which has the rate of its saddle. It's for single molecules, with no oligomer counted.", "ωB97M-V": -15.6, "PBE0-D3(BJ)": -15.0, "r²SCAN-D4": -15.2, "ωB97M(2)": -16.3, "CCSD(T)": -16.8}, {"member": "AlHI2", "note": "In ωB97M-V at 300 °C the fastest is AlHI2 → AlI + HI, which has the rate of its saddle. It's for single molecules, with no oligomer counted.", "ωB97M-V": -10.8, "PBE0-D3(BJ)": -8.8, "r²SCAN-D4": -8.5, "ωB97M(2)": -11.1, "CCSD(T)": -10.2}], "agreement": {"margin": 0.5, "all methods": {"on_each_member's_sign": {"agree": 6, "disagree": 0}, "on_each_pair's_order": {"agree": 14, "disagree": 0, "too_close_to_tell": 1}}, "PBE0-D3(BJ) against ωB97M-V": {"on_each_member's_sign": {"agree": 6, "disagree": 0}, "on_each_pair's_order": {"agree": 14, "disagree": 0, "too_close_to_tell": 1}, "mean_difference": 1.32, "mean_absolute_difference_as_percent_of_the_mean_size": 11.2, "mean_absolute_difference_in_changes_between_members_as_percent_of_their_mean_size": 13.9}, "r²SCAN-D4 against ωB97M-V": {"on_each_member's_sign": {"agree": 6, "disagree": 0}, "on_each_pair's_order": {"agree": 14, "disagree": 0, "too_close_to_tell": 1}, "mean_difference": 1.63, "mean_absolute_difference_as_percent_of_the_mean_size": 13.9, "mean_absolute_difference_in_changes_between_members_as_percent_of_their_mean_size": 18.1}, "ωB97M(2) against ωB97M-V": {"on_each_member's_sign": {"agree": 6, "disagree": 0}, "on_each_pair's_order": {"agree": 14, "disagree": 0, "too_close_to_tell": 1}, "mean_difference": -0.4, "mean_absolute_difference_as_percent_of_the_mean_size": 3.7, "mean_absolute_difference_in_changes_between_members_as_percent_of_their_mean_size": 6.7}, "CCSD(T) against ωB97M-V": {"on_each_member's_sign": {"agree": 6, "disagree": 0}, "on_each_pair's_order": {"agree": 14, "disagree": 0, "too_close_to_tell": 1}, "mean_difference": -0.0667, "mean_absolute_difference_as_percent_of_the_mean_size": 4.6, "mean_absolute_difference_in_changes_between_members_as_percent_of_their_mean_size": 17.5}}}]}